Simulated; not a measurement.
{"formula": "Ba2Pd5Sn3", "space_group": "Ibam", "property": "orbital make-up of the electronic states", "method": {"name": "r²SCAN, with Löwdin's projections of the states", "program": "our DFT code", "known_error": "In our tests on 61 crystals, our DFT code and VASP agreed within 0.05 eV on a centre and 1 point on a share nine times in ten, but another choice of orbitals often changes a share by 10 to 60% of itself, and typically moves a centre by 0.1 eV, or by 0.3 for an early metal's d and 0.7 for a metal's p."}, "notes": ["Our DFT code projects the states on free atoms' orbitals, made orthogonal by Löwdin's method, and our own script averages over energy, so counts and shares are approximate.", "A shell's centre is the mean energy of the middle 80% of its filled states, over all its element's atoms, and its marks are the means around their 10% and 90% points. Its count includes its share of the bonds, so a formally empty shell has one too.", "Energies are from the Fermi level, and states are counted down to −12 eV, or −17 for Ba 5p, Sn 5s and Sn 5p. A shell may have gaps between its marks, so its centre is a mean and needn't be a level. Weight in a distant band can pull a mark far out, and the centre too.", "Densities of states are of both spins, and are converged to about 5%, except beside narrow peaks and in dips. Those at the Fermi level are averaged over about 0.1 eV, so beside a steep edge they take in its tail.", "The rest of the states lies in shells that aren't named, such as most elements' outer s, or in no orbital, as between the atoms. Most metals' empty p shells aren't projected on, so their neighbours' counts and shares take in part of that weight.", "The empty d shell of Ba is projected on for the shares, and not for the counts.", "The d shell of Ba is wide enough to take in part of the neighbours' states, so its weight at the Fermi level can be too high.", "These states are calculated without spin–orbit coupling, which would split Ba 5p and Sn 5p."], "structure": {"cell": {"a": 11.134, "b": 12.862, "c": 6.568}, "sites": [["Ba", "8j", 0.2345, 0.1305, 0], ["Pd", "4a", 0, 0, 0.25], ["Pd", "8g", 0, 0.2815, 0.25], ["Pd", "8j", 0.1615, 0.3945, 0], ["Sn", "4b", 0.5, 0, 0.25], ["Sn", "8j", 0.0978, 0.8603, 0]], "relaxed_in": "r²SCAN", "starting_structure": "a calculated one from the Alexandria database"}, "values": {"filled_shells": {"Ba 5p": {"electrons_per_atom": 6.0, "centre_eV": -13.48, "lower_mark_eV": -13.6, "upper_mark_eV": -12.7}, "Pd 4d": {"electrons_per_atom": 9.5, "centre_eV": -2.84, "lower_mark_eV": -4.0, "upper_mark_eV": -1.5}, "Sn 5s": {"electrons_per_atom": 1.5, "centre_eV": -7.52, "lower_mark_eV": -8.8, "upper_mark_eV": -2.2}, "Sn 5p": {"electrons_per_atom": 2.9, "centre_eV": -2.79, "lower_mark_eV": -5.1, "upper_mark_eV": -0.4}}, "states_at_the_fermi_level_per_eV_per_atom": 0.49, "mean_states_per_eV_per_atom_in_ranges_from_the_fermi_level": {"−1.5 to 0 eV": 0.53, "−0.3 to 0 eV": 0.45, "0 to 0.3 eV": 0.42, "0 to 1.5 eV": 0.47}, "shares_at_the_fermi_level_percent": {"Sn 5p": 44, "Pd 4d": 23, "Ba 5d": 19, "Sn 5s": 2, "the rest": 11}, "states_at_the_fermi_level_per_eV_per_atom_of_its_element": {"Ba 5d": 0.47, "Pd 4d": 0.23, "Sn 5s": 0.04, "Sn 5p": 0.72}}, "ground_state": {"method": "r²SCAN", "program": "our DFT code", "energy_above_hull_meV_per_atom": 39, "magnetic_order": "none"}, "notes_on_the_results": {"notes": ["Within 1.5 eV of the Fermi level the density of states, per eV and atom and averaged over about 0.1 eV, is highest (0.86) at the lower end of that range. Within 1.5 eV of the Fermi level it is lowest (0.35) at +0.25 eV."]}, "run_times": {"this_property": ["Our DFT code, r²SCAN single point with density of states, 2 runs (20 atoms, 6×6×6 k-mesh, 11×11×11 k-mesh for the density of states): 3.0 to 3.8 min each on 16 vCPUs (Intel Xeon).", "Of these, the runs added for the analysis of the shells (methods run: r²SCAN) used 61 vCPU-minutes.", "Of these, the runs added for the analysis of the Fermi level (methods run: r²SCAN) used 49 vCPU-minutes.", "A calculation may also rest on runs that weren't added for it."]}}